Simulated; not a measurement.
{"fragment": "HCOOH", "formula": "CH2O2", "covered_by": "acac*, 5 in the cell, or 3.1 a nm²", "abbreviations": {"acac": "acetylacetonate, C5H7O2"}, "face": "Ir(111)", "about": "Part of a network of reactions for the thermal atomic layer deposition of Ir on itself. The slab was cut from the crystal at rev-vdW-DF2's lattice (a = 3.859 Å), and is 11.1 Å thick, with its lowest 67% of atoms held. In rev-vdW-DF2's tests of this slab with Cl, CO and an adatom, a finer k-mesh than the energies' moved an energy of adsorption by up to 0.02 eV (1.0%), a wider cell (where the site was the same) by 0.05 eV (2.3%), and more held layers by 0.06 eV (2.9%), where the percentages are of those energies' mean size.", "method": "Plane-wave PAW DFT in our DFT code. rev-vdW-DF2 made the structures and vibrations, from starts that learned potentials proposed, and r²SCAN+rVV10, optB88-vdW and RPBE are single points on those structures. optB88-vdW is close kin to rev-vdW-DF2, so their agreement shows little. RPBE has no dispersion, so it binds large fragments too weakly, to the slab and to each other. A star marks what is adsorbed. Energies are electronic, with no zero-point energy unless they say so. PET-MAD ran with D3 dispersion. The slab is Ir150, with its lowest 100 atoms held, in a cell of 1.61 nm² by 32.5 Å, with a dipole correction. Its k-mesh is 2×2 shifted for structures and 3×3 shifted for energies, which are extrapolated from a Gaussian smearing of 0.2 eV. Each energy had a search for lower electronic states. rev-vdW-DF2's also tested for a magnet, and the other methods have spin only where it found one. In a bond or a structure the slab's atoms are marked (s) and the layer's (l), and z is from the slab's highest atom under the layer alone. Atoms count as bonded within 1.22 times the sum of their covalent radii plus 0.1 Å, and hollows of different stacking aren't told apart. Wavenumbers are with the slab held still, so by the reduced mass the stretch of a bond to one of its atoms is too low, by up to about half where that atom is much the lighter. The layer is held still too, so the stretch of a heavy atom's bond to one of its light atoms can be several times too low. The layer's copies are spectators, and whatever the equation names is added to them. Every structure has that same count, which stay whole on the slab but are arranged anew, and its energy is taken against the layer alone, as its own search arranged it, which needn't be the lowest way. What is added can squeeze the spectators into the rest of a small cell, which can cost more than on a wide face at this coverage. Only a metal atom that is added, bare or in a complex, may bond to spectators, and not if one of its ligands is their like. Any other bond to one counts as another species, and so as another step. Whether such a layer would form, or last at a process's temperature, isn't tested here.", "the_layer_alone_in_rev-vdW-DF2": {"copies_by_their_bonds": {"C to 1 Ir; O to 1 Ir (×2)": 3, "C to 1 Ir (×2); O to 1 Ir (×2)": 2}}, "known_errors": ["Against 9 binding energies of H, O and small molecules on Ru, Rh and Ir, derived from measurements, the mean absolute error was 0.33 eV (29% of the mean size) in rev-vdW-DF2, 0.49 (43%) in r²SCAN+rVV10, 0.33 (29%) in optB88-vdW and 0.29 (25%) in RPBE. In rev-vdW-DF2, all of them were too strong. RPBE's error is mostly that of NH₃ and two alkanes, which it binds too weakly or not at all. In rev-vdW-DF2, 7 differences between them of over 0.2 eV (0.61 on average) were 25% off, and 100% had the right sign. So rev-vdW-DF2 missed our pass mark (0.2 eV and 25%, with differences under 50% off and 85% right in sign). Trends between faces are barely tested. No measured case had a halogen, a precursor or a large ligand, or was on Mo or a compound.", "That check is of clean faces. Among spectators only two values were checked, water's binding among O on Ru and CO's barrier to burning among O on Rh (with 0.44 of a layer, against the measured 0.5), and the mean absolute error was 0.18 eV (20% of the mean size) in rev-vdW-DF2, 0.33 (37%) in r²SCAN+rVV10, 0.18 (21%) in optB88-vdW and 0.27 (30%) in RPBE. These are too few for a pass.", "A lower arrangement may exist. A fragment that is no step's reactant has seldom had such a start.", "Of 161 random states and tops on covered faces, a search twice as long from another seed found one lower by over 0.1 eV for 29 (18%), by 1.12 eV at most, and only a higher one for 25. It found one for 1 of the 2 that had none.", "In 14 random cases with no spin in the narrower cells, VASP's r²SCAN+rVV10 gave the saddles' heights over their two ends within 0.008 eV of this program's on average (1.0% of their mean size), and 0.04 eV at worst."], "search": "The learned potential PET-MAD relaxed 73 starts, and then 32 changes to the lowest. Some were set aside, as it bonded to a spectator (4 starts); it broke up (2 starts); a spectator broke up (1 start). Another learned potential relaxed the lowest again. DFT relaxed 4 of the proposed structures.", "reaction": "HCOOH(g) → HCOOH*", "its_energy_eV": {"covered": {"rev-vdW-DF2": -0.68, "r²SCAN+rVV10": -0.74, "optB88-vdW": -0.74, "RPBE": -0.3, "range": "0.44 eV, 72% of their mean size (0.06 eV without RPBE)", "signs": "agree"}, "clean": {"rev-vdW-DF2": -0.74, "r²SCAN+rVV10": -0.96, "optB88-vdW": -0.75, "RPBE": -0.06}}, "rise_from_the_clean_face_eV": {"rev-vdW-DF2": 0.06, "r²SCAN+rVV10": 0.22, "optB88-vdW": 0.01, "RPBE": -0.25, "range": "0.47 eV, 348% of their mean size (0.21 eV without RPBE)", "signs": "differ, but only by RPBE's"}, "in_rev-vdW-DF2": {"bonded": "it lies clear of the slab", "bonded_on_the_clean_face": "O to 1 Ir", "bonds_to_the_slab_Å": "none, and the nearest contact is 4.96 Å", "own_bonds_Å": {"O1–C2": 1.22, "C2–H3": 1.11, "C2–O4": 1.32, "O4–H5": 1.02}, "bader_charge_e": -0.06, "bader_charges_e": {"O1": -1.17, "C2": 1.59, "H3": 0.04, "O4": -1.14, "H5": 0.62}, "work_function_eV": {"the_layer_alone": 3.48, "with_it": 3.65}, "wavenumbers_cm-1": "32 46 64 89 186 203 675 979 1055 1194 1347 1388 1693 2762 2904", "to_the_nearest_spectators_Å": ["H5–O(l) 1.60", "O1–H(l) 2.48", "O1–H(l) 2.50"], "structure_Å": "O1 0.00 0.00 5.59; C2 -0.32 -0.99 6.21; H3 -0.10 -1.12 7.30; O4 -0.94 -2.06 5.74; H5 -1.19 -1.95 4.75; O(l) -1.93 -2.10 3.34; H(l) 2.01 -0.91 4.45; H(l) 0.98 1.84 4.20"}, "notes": ["Some of the clean face's values are from a cell of another width.", "HCOOH* is bound differently on the clean face (O to 1 Ir), so the two faces' values are of unlike states."], "run_times": ["a search for a fragment's layers with the learned potential PET-MAD (276 atoms): 7,503 s on 16 vCPUs (AMD EPYC).", "anneals by molecular dynamics, and relaxations with a learned potential, and not DFT (220 atoms): 168 s on one shared H100.", "relaxations with a learned potential, and not DFT, 2 runs (220 to 225 atoms): 5 s each on one shared H100.", "rev-vdW-DF2 relaxation of a slab in our DFT code, 9 runs (220 to 225 atoms): 433 to 1,361 s each on 16 vCPUs (AMD EPYC).", "a run of our DFT code that needed more memory, 3 runs (220 to 225 atoms): 724 to 3,225 s each on 32 vCPUs (AMD EPYC, Intel Xeon).", "rev-vdW-DF2 single point on a slab in our DFT code, with a search for lower electronic states, 3 runs (220 to 225 atoms): 734 to 925 s each on 60 vCPUs (AMD EPYC, Intel Xeon).", "a search for a fragment's poses with the learned potential PET-MAD (155 atoms): 1,364 s on 16 vCPUs (AMD EPYC).", "a search for a fragment's poses among spectators with the learned potential PET-MAD (225 atoms): 2,073 s on 16 vCPUs (AMD EPYC).", "r²SCAN+rVV10 single point on a slab in our DFT code, with a search for lower electronic states, 3 runs (220 to 225 atoms): 615 to 817 s each on 32 vCPUs (AMD EPYC).", "optB88-vdW single point on a slab in our DFT code, with a search for lower electronic states, 3 runs (220 to 225 atoms): 165 to 297 s each on 32 vCPUs (AMD EPYC, Intel Xeon).", "RPBE single point on a slab in our DFT code, with a search for lower electronic states, 3 runs (220 to 225 atoms): 177 to 195 s each on 32 vCPUs (AMD EPYC).", "rev-vdW-DF2 single point on a slab in our DFT code, with a search for lower electronic states, 2 runs (220 atoms): 135 to 237 s each on 16 vCPUs (AMD EPYC, Intel Xeon).", "rev-vdW-DF2 force constants of an adsorbate by finite differences in our DFT code (225 atoms): 1,915 s on 16 vCPUs (AMD EPYC)."]}